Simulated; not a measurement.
{"formula": "Mg4SnSi", "space_group": "P4/mmm", "property": "relaxed structure and formation energy", "method": {"name": "r²SCAN", "program": "dft", "known_error": "On alloys and other crystals with few anions or none in our tests, it missed measured formation enthalpies by 0.05 eV per atom and volumes by 1.5% on average. Its competing phases and elements may have used any of our builds. Put on one zero, their energies agreed within 0.13 meV per atom in nine of ten, but about one magnetic run in fifty ended in another state."}, "notes": ["A learned potential took the relaxation's first steps, and DFT finished it. No distortion of lower symmetry was looked for, except any that an order of spins or orbitals brings, so the crystal may be unstable against one.", "The values with spin–orbit coupling rest on a further run, with no atom moved. All the others leave it out.", "The hull is built from a list of measured and predicted phases of these elements, in the same method. Most of those were relaxed by a learned potential and then loosely by DFT, which in a few left the potential's cell as it was.", "The formation energy is relative to hcp Mg, grey Sn and diamond Si.", "Its two gaps alone don't show whether spin–orbit coupling has inverted the bands."], "caution": "Some of these results are doubtful; see the notes after them.", "values": {"formation_energy_eV_per_atom": -0.212, "energy_above_hull_meV_per_atom": 20, "cohesive_energy_eV_per_atom": 2.67, "band_gap_eV": 0.18, "gap_is_direct": false, "least_direct_gap_eV": 0.32, "density_g_per_cm3": 2.88, "volume_Å3_per_atom": 23.45, "magnetic_order": "none", "formation_energy_with_spin_orbit_eV_per_atom": -0.213, "band_gap_with_spin_orbit_eV": 0.08, "least_direct_gap_with_spin_orbit_eV": 0.22, "dimensions_of_bonding": 3, "is_polar": false, "nearest_neighbours_Å": {"Mg–Si": 2.8, "Mg–Sn": 2.88}, "neighbours": {"Mg": "2 Si at 2.80 Å, 2 Sn at 2.88 Å and 6 Mg (1 at 3.15, 4 at 3.27 and 1 at 3.43 Å)", "Sn": "8 Mg at 2.88 Å [cube]", "Si": "8 Mg at 2.80 Å [cube]"}, "lowest_mixture_of_other_formulas": [{"formula": "Mg2Si", "space_group": "Fm-3m", "share_of_atoms": 0.5, "formation_energy_eV_per_atom": -0.204, "structure_is_from": "the Materials Project"}, {"formula": "Mg2Sn", "space_group": "Fm-3m", "share_of_atoms": 0.5, "formation_energy_eV_per_atom": -0.26, "structure_is_from": "the Materials Project"}], "energy_above_that_mixture_meV_per_atom": 20}, "structure": {"cell": {"a": 4.624, "c": 6.581}, "sites": [["Mg", "4i", 0, 0.5, 0.2607], ["Sn", "1a", 0, 0, 0], ["Si", "1d", 0.5, 0.5, 0.5]], "relaxed_in": "r²SCAN", "before_relaxation": {"source": "a calculated one from the Alexandria database", "space_group": "P4/mmm", "cell": {"a": 4.646, "c": 6.623}, "sites": [["Mg", "4i", 0, 0.5, 0.2618], ["Sn", "1a", 0, 0, 0], ["Si", "1d", 0.5, 0.5, 0.5]]}}, "notes_on_the_results": {"notes": ["With a gap as narrow as this crystal's, r²SCAN can put the wrong valley lowest, as it does in Ge.", "Another structure of this formula, one from the Materials Project in space group R-3m, lies 1 meV per atom above the crystal, which counts as a tie, and has nearly the same volume.", "No moments survive from a start with parallel spins.", "The band gap is indirect, from Γ to M. The least direct gap lies at Γ.", "In r²SCAN, a gap as narrow as this crystal's is often half the real one, or less."]}, "run_times": {"relaxation_and_ground_state": ["The learned potential PET-MAD, first guess at the structure, which DFT may not use (6 atoms): 16 s on 4 vCPUs (AMD EPYC).", "r²SCAN single point, 5 runs (6 atoms): from 5 s (96 k-points, light settings) to 7 s (64 k-points, spin-polarised) on 4 vCPUs (AMD EPYC), summing to 29 s.", "r²SCAN relaxation (6 atoms, 150 k-points, 4 steps): 9 s on 4 vCPUs (AMD EPYC).", "r²SCAN single point with band energies, 3 runs (6 atoms, 150 k-points): from 5 s (bands at 6 k-points) to 8 s (bands at 90 k-points) on 4 vCPUs (AMD EPYC), summing to 20 s.", "r²SCAN+SOC single point with band energies (6 atoms, 96 k-points, bands at 11 k-points): 10 s on 4 vCPUs (AMD EPYC).", "r²SCAN+SOC single point with band energies (6 atoms, 96 k-points, with a search for the band edges over many further k-points): 6 s on 16 vCPUs (AMD EPYC).", "Together these used 7.2 vCPU-minutes."]}}